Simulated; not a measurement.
{"formula": "Rb4U3NpO12", "space_group": "Im-3m", "property": "magnetic ground state among collinear orders", "method": {"name": "r²SCAN+U (U = 1 eV on uranium and 1 eV on Np)", "program": "dft", "known_error": "Our tests don't give its error for the magnetic order of a compound of Np or Pu, and it can choose the wrong order, or give one to a crystal that really has none."}, "notes": ["The moments are spins alone, and a site's is that within a sphere whose radius is about 0.4 of its atom's shortest bond.", "The values with spin–orbit coupling rest on a further run, with no atom moved and the spins started along c. All the others leave it out. A small change in an actinide's spin doesn't show that the coupling matters little.", "The moments on uranium and neptunium are the spins alone, without the orbital moment, which opposes the spin and is usually as large or larger. The real moments on uranium and neptunium, and their order, may be quite different, or they may vanish.", "In our tests on UO₂, CeO₂ and CeF₃, the gap in r²SCAN+U was about 1 to 3 eV too narrow (against the measured gaps in Chen and Kaltsoyannis, J. Phys. Chem. C 126, 11426, 2022; Lukens et al., Chemical Science, 2023; and Itoh et al., Journal of Luminescence, 2009).", "With spin–orbit coupling a gap in r²SCAN+U is usually too narrow, so it needn't be nearer the real one than the gap without."], "caution": "Some of these results are doubtful; see the notes after them.", "structure": {"cell": {"a": 8.661}, "sites": [["Rb", "8c", 0.25, 0.25, 0.25], ["U", "6b", 0, 0.5, 0.5], ["Np", "2a", 0, 0, 0], ["O", "12d", 0.25, 0, 0.5], ["O", "12e", 0.2495, 0, 0]], "relaxed_in": "r²SCAN+U (U = 1 eV on uranium and 1 eV on Np)", "starting_structure": "a calculated one from the Alexandria database"}, "values": {"magnetic_order": "antiferromagnetic", "kind_of_order_is_decided_in_this_method": true, "net_moment_μB_per_formula_unit": 0.0, "site_moments_μB": {"U": [0.94, -0.94], "Np": [1.9, -1.9]}, "with_spin_orbit": {"sizes_of_spin_moments_μB": {"U": 0.87, "Np": 1.76}}, "without_it_on_the_same_k_points": {"sizes_of_spin_moments_μB": {"U": 0.94, "Np": 1.9}}, "list_of_orders": [{"order": "the ground state's order (spins opposed in all of the U–U pairs at 4.33 Å and all of the Np–U pairs at 4.33 Å)", "energy_meV_per_magnetic_atom": -16.4}, {"order": "spins opposed in 2/3 of the U–U pairs at 4.33 Å and 2/3 of the Np–U pairs at 4.33 Å", "energy_meV_per_magnetic_atom": -11.0}, {"order": "Np opposed to U (spins opposed in none of the U–U pairs at 4.33 Å and all of the Np–U pairs at 4.33 Å)", "energy_meV_per_magnetic_atom": -8.5}, {"order": "parallel spins", "energy_meV_per_magnetic_atom": 0}]}, "ground_state": {"method": "r²SCAN+U", "program": "dft", "energy_above_hull_meV_per_atom": 18}, "notes_on_the_results": {"notes": ["By their coarse meshes of k-points, the list's energies can be several meV off.", "Spins are opposed in all of the Np–U pairs at 4.33 Å and in all of the U–U pairs at 4.33 Å. The spins form alternating (111) layers, 2.5 Å apart. The pairs that O bridges at over 140° are Np–O–U at 4.33 Å (180°), all opposed; and U–O–U at 4.33 Å (180°), all opposed.", "This is the lowest state found from seven collinear starts. The list's distances and energies, per U or Np atom, are from rougher runs with fewer k-points, on the structure relaxed from parallel spins. With the two compared states relaxed and with the full k-points, this state lies 16.6 meV per U or Np atom below parallel spins. The list leaves out further states, from −8.2 up.", "An order of the f orbitals strains the crystal by up to 0.2% and shifts atoms by up to 0.01 Å, which is averaged out in the structure that is given.", "The electrons with a U may settle in several states, and this is the lowest that a search found in this cell. The orbitals with a U have less symmetry than the starting structure, and the atoms were free to follow. A run that starts from free atoms' orbitals, with high parallel spins, ends instead in a metal. That lies 37 meV per atom above the lowest state that a search of the orbitals finds, with both on a starting guess that a learned potential had relaxed and DFT hadn't.", "The ground state's band edges weren't searched for again with spin–orbit coupling, so its gap with that may be too wide."]}}